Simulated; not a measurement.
{"formula": "Sc4MgPdCu2", "space_group": "R-3m", "property": "relaxed structure and formation energy", "method": {"name": "r²SCAN", "program": "dft", "known_error": "On alloys and other crystals with few anions or none in our tests, it missed measured formation enthalpies by 0.05 eV per atom and volumes by 1.5% on average. Its competing phases and elements may have used any of our builds. Put on one zero, their energies agreed within 0.13 meV per atom in nine of ten, but about one magnetic run in fifty ended in another state."}, "notes": ["A learned potential took the relaxation's first steps, and DFT finished it. No distortion of lower symmetry was looked for, except any that an order of spins or orbitals brings, so the crystal may be unstable against one.", "The hull is built from a list of measured and predicted phases of these elements, in the same method. Most of those were relaxed by a learned potential and then loosely by DFT, which in a few left the potential's cell as it was.", "In our tests the cohesive energies of 22 transition metals missed by 0.4 eV per atom on average, and a compound carries its elements' errors in proportion.", "The states at the Fermi level are averaged over about 0.1 eV.", "A label such as Sc1 counts that element's sites, in the structure's order.", "The formation energy is relative to hcp Sc (ferromagnetic in r²SCAN, unlike the real metal; the moments lower that metal by about 40 meV per Sc atom), hcp Mg, fcc Pd (ferromagnetic in r²SCAN, unlike the real metal; the moments lower that metal by about 10 meV per Pd atom) and fcc Cu.", "Our list of phases has no other structure of this formula, so none was compared."], "values": {"formation_energy_eV_per_atom": -0.34, "energy_above_hull_meV_per_atom": 49, "cohesive_energy_eV_per_atom": 4.05, "band_gap_eV": 0.0, "states_at_fermi_level_per_eV_per_atom": 0.71, "unenhanced_sommerfeld_coefficient_mJ_per_K2_per_mol_of_atoms": 1.68, "density_g_per_cm3": 4.89, "volume_Å3_per_atom": 18.56, "magnetic_order": "none", "dimensions_of_bonding": 3, "is_polar": false, "nearest_neighbours_Å": {"Sc–Pd": 2.73, "Sc–Cu": 2.77, "Sc–Mg": 2.95}, "neighbours": {"Sc1": "3 Pd at 2.85 Å, 4 Cu (3 at 3.02 and 1 at 3.03 Å), 1 Mg at 3.03 Å and 6 Sc (3 at 3.20 and 3 at 3.30 Å)", "Sc2": "1 Pd at 2.73 Å, 4 Cu (3 at 2.77 and 1 at 2.84 Å), 3 Mg at 2.95 Å and 6 Sc (3 at 3.30 and 3 at 3.55 Å)", "Mg": "8 Sc (6 at 2.95 and 2 at 3.03 Å) and 6 Cu at 3.20 Å", "Pd": "8 Sc (2 at 2.73 and 6 at 2.85 Å) [cube]", "Cu": "8 Sc at 2.77 to 3.03 Å and 3 Mg at 3.20 Å"}, "shortest_distances_of_other_pairs_Å": {"Pd–Cu": 3.48}, "lowest_mixture_of_other_formulas": [{"formula": "Sc2MgCu2", "space_group": "P4/mbm", "share_of_atoms": 0.625, "formation_energy_eV_per_atom": -0.224, "structure_is_by_analogy": true}, {"formula": "Sc2Pd", "space_group": "Fd-3m", "share_of_atoms": 0.375, "formation_energy_eV_per_atom": -0.662, "structure_is_from": "the Materials Project"}], "energy_above_that_mixture_meV_per_atom": 49}, "structure": {"cell": {"a": 4.705, "c": 23.242}, "sites": [["Sc", "6c", 0, 0, 0.1302], ["Sc", "6c", 0, 0, 0.3826], ["Mg", "3a", 0, 0, 0], ["Pd", "3b", 0, 0, 0.5], ["Cu", "6c", 0, 0, 0.2604]], "relaxed_in": "r²SCAN", "before_relaxation": {"source": "a calculated one from the Alexandria database", "space_group": "R-3m", "cell": {"a": 4.725, "c": 23.393}, "sites": [["Sc", "6c", 0, 0, 0.1297], ["Sc", "6c", 0, 0, 0.3821], ["Mg", "3a", 0, 0, 0], ["Pd", "3b", 0, 0, 0.5], ["Cu", "6c", 0, 0, 0.2603]]}}, "notes_on_the_results": {"notes": ["No lower state came from starting with parallel or opposed spins."]}, "run_times": {"relaxation_and_ground_state": ["The learned potential PET-MAD, first guess at the structure, which DFT may not use (8 atoms): 12 s on 4 vCPUs (AMD EPYC).", "r²SCAN single point, 11 runs: from 10 s (8 atoms, 256 k-points, light settings) to 29 s (16 atoms, 128 k-points, spin-polarised, light settings) on 4 vCPUs (AMD EPYC), summing to 3.4 min.", "r²SCAN relaxation (8 atoms, 256 k-points, 5 steps): 21 s on 4 vCPUs (AMD EPYC).", "r²SCAN single point with band energies (8 atoms, 338 k-points, bands at 154 k-points): 7 s on 16 vCPUs (AMD EPYC).", "Together these used 18 vCPU-minutes."]}}